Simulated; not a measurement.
{"formula": "Y3Mg3RhCuAl", "space_group": "P-6", "property": "Bader charges", "method": {"name": "r²SCAN, with Bader's analysis of the density", "program": "our DFT code", "known_error": "In our tests on over 100 crystals, our DFT code's and VASP's mean charges of an element differed by 0.01 e in the median, and by about 0.3 e at most, in perchlorates, where our DFT code's match a calculation with all the electrons."}, "notes": ["A Bader charge is not an oxidation state: in a salt it's usually smaller, and in an alloy it also counts how the atoms share the space.", "Our own script averages the atoms' charges, and gives any maximum of the density on a bond between two like atoms of a non-metal or metalloid to those atoms.", "Electrons between the atoms, as in an electride, count as an atom's unless the density has a maximum there."], "values": {"mean_charges_e": {"Y": 1.48, "Mg": 1.29, "Rh": -3.04, "Cu": -2.92, "Al": -2.35}, "mean_basin_volumes_Å3": {"Y": 17.9, "Mg": 8.8, "Rh": 38.2, "Cu": 39.4, "Al": 40.6}}, "structure": {"cell": {"a": 7.759, "c": 3.802}, "sites": [["Y", "3j", 0.3044, 0.0641, 0], ["Mg", "3k", 0.0856, 0.6577, 0.5], ["Rh", "1b", 0, 0, 0.5], ["Cu", "1c", "1/3", "2/3", 0], ["Al", "1f", "2/3", "1/3", 0.5]], "relaxed_in": "r²SCAN", "starting_structure": "a calculated one from the Open Quantum Materials Database"}, "ground_state": {"method": "r²SCAN", "program": "our DFT code", "energy_above_hull_meV_per_atom": 13, "magnetic_order": "none"}, "run_times": {"this_property": ["Our DFT code, r²SCAN single point with Bader charges (9 atoms, 637 k-points): 35 s on 4 vCPUs (AMD EPYC)."]}}